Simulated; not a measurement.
{"formula": "Ba3Zr2S7", "space_group": "P4_2/mnm", "property": "relaxed structure and ground state", "method": {"name": "r²SCAN+rVV10", "program": "dft", "in_general": "The crystal is relaxed with density functional theory in a plane-wave PAW code, using r²SCAN+rVV10, with spin. That is r²SCAN, a meta-GGA functional, with the nonlocal rVV10 term for dispersion forces. DFT starts from a learned potential's guess (PET-MAD or PET-OMat) where that lies near the starting structure, and from the starting structure too where the guess goes far. A few collinear magnetic orders are tried wherever a moment survives, and the relaxation keeps the starting symmetry unless such an order lowers it. All this is at 0 K, for perfectly ordered crystals, without zero-point energy, spin–orbit coupling or a Hubbard U."}, "structure": {"cell": {"a": 7.094, "c": 25.373}, "sites": [["Ba", "4f", 0.2455, 0.2455, 0], ["Ba", "8j", 0.2624, 0.2624, 0.1813], ["Zr", "8j", 0.2506, 0.2506, 0.4002], ["S", "4e", 0, 0, 0.1111], ["S", "4e", 0, 0, 0.4176], ["S", "4g", 0.2087, 0.7913, 0], ["S", "8h", 0, 0.5, 0.0956], ["S", "8j", 0.2174, 0.2174, 0.3019]], "relaxed_in": "r²SCAN+rVV10", "starting_structure": "a measured one from the Crystallography Open Database", "before_relaxation": {"space_group": "P4_2/mnm", "cell": {"a": 7.057, "c": 25.371}, "sites": [["Ba", "4f", 0.2462, 0.2462, 0], ["Ba", "8j", 0.2605, 0.2605, 0.1815], ["Zr", "8j", 0.2503, 0.2503, 0.4002], ["S", "4e", 0, 0, 0.1089], ["S", "4e", 0, 0, 0.4159], ["S", "4g", 0.2141, 0.7859, 0], ["S", "8h", 0, 0.5, 0.0955], ["S", "8j", 0.2218, 0.2218, 0.302]]}}, "values": {"volume_Å3_per_atom": 26.6, "density_g_per_cm3": 4.26, "formation_energy_eV_per_atom": -2.214, "cohesive_energy_eV_per_atom": 5.56, "band_gap_eV": 1.09, "least_direct_gap_eV": 1.17, "magnetic_order": "none"}, "measured": ["Measured at 153 K: a = 7.057 Å and c = 25.371 Å (Hung et al., Acta Crystallographica C, 1997; COD 2006288). The relaxed volume is 1.1% larger. In the measured cell, the relaxed fractional coordinates put every atom within 0.06 Å of its measured place."], "notes_on_the_results": {"notes": ["Relaxed Ba₃Zr₂S₇: space group P4_2/mnm, 48 atoms in the primitive cell, 26.60 Å³ per atom, 4.26 g/cm³", "Neighbours: Ba1 has 12 S at 3.23 to 3.88 Å [BaS₁₂ cuboctahedron]. Ba2 has 9 S (7 at 3.09 to 3.46 and 2 at 3.89 Å). Zr has 6 S at 2.51 to 2.56 Å [ZrS₆ octahedron]. S1 and S3 have 2 Zr at 2.52 to 2.56 Å (162 to 167° apart) and 4 Ba (2 at 3.18 to 3.23 and 2 at 3.74 to 3.88 Å). S2 and S4 have 2 Zr at 2.51 to 2.55 Å (160 to 175° apart) and 4 Ba at 3.30 to 3.49 Å. S5 has 1 Zr at 2.52 Å and 5 Ba (1 at 3.09, 2 at 3.26 and 2 at 3.89 Å).", "Formation energy: −2.214 eV per atom, from bcc Ba (space group Im-3m), ω-Zr (space group P6/mmm, lower in r²SCAN+rVV10 than its usual form) and orthorhombic S₈ (space group Fddd).", "Magnetism: no moments survive from a start with parallel spins.", "Band gap (r²SCAN+rVV10): 1.09 eV, indirect, from M to Γ. The least direct gap is 1.17 eV, at Γ."]}, "run_times": {"this_calculation": ["The learned potential PET-MAD, first guess at the structure, which DFT may not use (48 atoms): 22 s on 4 vCPUs (AMD EPYC).", "r²SCAN+rVV10 single point, 2 runs (48 atoms): 18 s (32 k-points) and 36 s (16 k-points, spin-polarised) on 16 vCPUs (AMD EPYC).", "r²SCAN+rVV10 relaxation (48 atoms, 16 k-points, 5 steps): 46 s on 16 vCPUs (Intel Xeon).", "r²SCAN+rVV10 single point with band energies, 2 runs (48 atoms, 16 k-points): 30 s (bands at 12 k-points) and 41 s (bands at 26 k-points) on 16 vCPUs (AMD EPYC).", "Together these used 47 vCPU-minutes."]}}